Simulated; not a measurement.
{"formula": "Rh2Cu", "space_group": "C2/m", "property": "magnetic ground state among collinear orders", "method": {"name": "r²SCAN", "program": "dft", "known_error": "On metals with no moment on V to Ni or in an f shell in our tests, it told rightly whether a magnet has a net moment or is an antiferromagnet in 4 of 7, gave moments to 7 of 18 that have no magnetic order, and made weak magnets' moments several times too large. Its competing phases and elements may have used any of our builds. Put on one zero, their energies agreed within 0.13 meV per atom in nine of ten, but about one magnetic run in fifty ended in another state."}, "notes": ["The moments are spins alone, and a site's is that within a sphere whose radius is about 0.4 of its atom's shortest bond.", "A label such as Rh1 counts that element's sites, in the structure's order."], "caution": "Some of these results are doubtful; see the notes after them.", "values": {"magnetic_order": "ferromagnetic", "kind_of_order_is_decided_in_this_method": true, "net_moment_μB_per_formula_unit": 0.89, "magnetisation_T": 0.26, "site_moments_μB": {"Rh1": 0.38, "Rh2": 0.44, "Cu": 0.09}, "spin_polarisation_at_fermi_level_percent": -2, "list_of_orders": [{"order": "parallel spins", "energy_meV_per_magnetic_atom": 0}, {"order": "no moments", "energy_meV_per_magnetic_atom": 4.4}, {"order": "spins opposed in half of the Rh2–Rh2 pairs at 4.62 Å (0.3 μB on only half of the Rh)", "energy_meV_per_magnetic_atom": 4.5}]}, "structure": {"cell": {"a": 9.703, "b": 2.682, "c": 6.289, "beta": 105}, "sites": [["Rh", "4i", 0.1373, 0, 0.0256], ["Rh", "4i", 0.1969, 0, 0.6368], ["Cu", "4i", 0.4739, 0, 0.6891]], "relaxed_in": "r²SCAN", "starting_structure": "a calculated one from the Alexandria database"}, "ground_state": {"method": "r²SCAN", "program": "dft", "energy_above_hull_meV_per_atom": 70}, "notes_on_the_results": {"notes": ["By their coarse meshes of k-points, the list's energies can be several meV off.", "The polarisation is averaged over about 0.1 eV, and is negative since it favours the minority spin.", "DFT often gives a metal weak moments that the real one lacks, so this one's may not be real.", "This is the lowest state found from 27 collinear starts. The list's distances and energies, per Rh, are from rougher runs with fewer k-points, on the structure relaxed from parallel spins. With the two compared states relaxed and with the full k-points, the best other state lies 4.9 meV per Rh higher.", "The ground state leaves out spin–orbit coupling, which is strong on Rh, and can change or remove the moments, and with them the order and any gap."]}}